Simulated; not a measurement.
{"formula": "CaAuIn", "space_group": "P-6m2", "property": "orbital make-up of the electronic states", "method": {"name": "r²SCAN, with Löwdin's projections of the states", "program": "our DFT code", "known_error": "In our tests on 61 crystals, our DFT code and VASP agreed within 0.05 eV on a centre and 1 point on a share nine times in ten, but another choice of orbitals often changes a share by 10 to 60% of itself, and typically moves a centre by 0.1 eV, or by 0.3 for an early metal's d and 0.7 for a metal's p."}, "notes": ["Our DFT code projects the states on free atoms' orbitals, made orthogonal by Löwdin's method, and our own script averages over energy, so counts and shares are approximate.", "A shell's centre is the mean energy of the middle 80% of its filled states, over all its element's atoms, and its marks are the means around their 10% and 90% points. Its count includes its share of the bonds, so a formally empty shell has one too.", "Energies are from the Fermi level, and states are counted down to −12 eV, or −17 for In 5s and In 5p. A shell may have gaps between its marks, so its centre is a mean and needn't be a level. Weight in a distant band can pull a mark far out, and the centre too.", "Densities of states are of both spins, and are converged to about 5%, except beside narrow peaks and in dips. Those at the Fermi level are averaged over about 0.1 eV, so beside a steep edge they take in its tail.", "The rest of the states lies in shells that aren't named, such as most elements' outer s, or in no orbital, as between the atoms. Most metals' empty p shells aren't projected on, so their neighbours' counts and shares take in part of that weight.", "The empty d shell of Ca is projected on for the shares, and not for the counts.", "The d shell of Ca is wide enough to take in part of the neighbours' states, so its weight at the Fermi level can be too high.", "These states are calculated without spin–orbit coupling, which would split Au 5d and In 5p."], "values": {"filled_shells": {"Au 5d": {"electrons_per_atom": 9.7, "centre_eV": -4.52, "lower_mark_eV": -5.2, "upper_mark_eV": -3.7}, "In 5s": {"electrons_per_atom": 1.5, "centre_eV": -5.53, "lower_mark_eV": -7.5, "upper_mark_eV": -1.8}, "In 5p": {"electrons_per_atom": 2.8, "centre_eV": -2.1, "lower_mark_eV": -5.3, "upper_mark_eV": -0.3}}, "states_at_the_fermi_level_per_eV_per_atom": 0.41, "mean_states_per_eV_per_atom_in_ranges_from_the_fermi_level": {"−1.5 to 0 eV": 0.47, "−0.3 to 0 eV": 0.46, "0 to 0.3 eV": 0.38, "0 to 1.5 eV": 0.37}, "shares_at_the_fermi_level_percent": {"In 5p": 54, "Ca 3d": 27, "Au 5d": 6, "In 5s": 4, "the rest": 9}, "states_at_the_fermi_level_per_eV_per_atom_of_its_element": {"Ca 3d": 0.33, "Au 5d": 0.07, "In 5s": 0.049, "In 5p": 0.67}}, "structure": {"cell": {"a": 4.785, "c": 3.666}, "sites": [["Ca", "1a", 0, 0, 0], ["Au", "1d", "1/3", "2/3", 0.5], ["In", "1f", "2/3", "1/3", 0.5]], "relaxed_in": "r²SCAN", "starting_structure": "a calculated one from the Alexandria database"}, "ground_state": {"method": "r²SCAN", "program": "our DFT code", "energy_above_hull_meV_per_atom": 49, "magnetic_order": "none"}, "notes_on_the_results": {"notes": ["Within 1.5 eV of the Fermi level the density of states, per eV and atom and averaged over about 0.1 eV, is highest (0.64) at −0.45 eV. Within 1.5 eV of the Fermi level it is lowest (0.27) at the lower end of that range.", "The remaining notes are on the crystal's structure and ground state.", "The crystal lies 49 meV per atom above another structure of this formula, a measured one (COD 1510059) in space group Pnma."]}, "run_times": {"this_property": ["Our DFT code, r²SCAN single point with density of states, 2 runs (3 atoms, 810 k-points, 4,608-point k-mesh for the density of states): 32 to 41 s each on 4 vCPUs (Intel Xeon).", "Of these, the runs added for the analysis of the shells (methods run: r²SCAN) used 2.7 vCPU-minutes.", "Of these, the runs added for the analysis of the Fermi level (methods run: r²SCAN) used 2.1 vCPU-minutes.", "A calculation may also rest on runs that weren't added for it."]}}